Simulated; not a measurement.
{"formula": "TlAg3S2", "space_group": "Pbcn", "property": "relaxed structure and formation energy", "method": {"name": "r²SCAN", "program": "our DFT code", "known_error": "On compounds other than oxides and halides in our tests, it missed measured formation enthalpies by 0.06 eV per atom and volumes by 1.6% on average. Its competing phases and elements may have used any of our builds. Put on one zero, their energies agreed within 0.13 meV per atom in nine of ten, but about one magnetic run in fifty ended in another state."}, "notes": ["A learned potential took the relaxation's first steps, and DFT finished it. No distortion of lower symmetry was looked for, except any that an order of spins or orbitals brings, so the crystal may be unstable against one.", "The values with spin–orbit coupling rest on a further run, with no atom moved. All the others leave it out. In our tests on six compounds, our DFT code and VASP differed by 0.01 eV per atom on average in the coupling's effect on the formation energy.", "The hull is built from a list of measured and predicted phases of these elements, in the same method. Most of those were relaxed by a learned potential and then loosely by DFT, which in a few left the potential's cell as it was.", "In our tests the cohesive energies of 22 transition metals missed by 0.4 eV per atom on average, and a compound carries its elements' errors in proportion.", "Without spin–orbit coupling, which lowers free atoms of Tl, Pb, Bi and Po, the cohesive energy is too high.", "A label such as Ag1 counts that element's sites, in the structure's order.", "The formation energy is relative to hcp Tl, fcc Ag and orthorhombic S₈.", "r²SCAN puts Cu's and Ag's filled d levels too high, so such a compound's gap is typically 0.6 to 1.1 eV too narrow, and can close."], "structure": {"cell": {"a": 8.414, "b": 8.865, "c": 6.978}, "sites": [["Tl", "4c", 0, 0.0834, 0.25], ["Ag", "4c", 0, 0.6704, 0.25], ["Ag", "8d", 0.1747, 0.4028, 0.1114], ["S", "8d", 0.1806, 0.3282, 0.4797]], "relaxed_in": "r²SCAN", "before_relaxation": {"source": "a measured one from the Crystallography Open Database", "space_group": "Pbcn", "cell": {"a": 8.16, "b": 8.793, "c": 7.028}, "sites": [["Tl", "4c", 0, 0.0768, 0.25], ["Ag", "4c", 0, 0.6988, 0.25], ["Ag", "8d", 0.1583, 0.4074, 0.1147], ["S", "8d", 0.187, 0.328, 0.475]]}}, "values": {"formation_energy_eV_per_atom": -0.21, "energy_above_hull_meV_per_atom": 17, "cohesive_energy_eV_per_atom": 2.98, "band_gap_eV": 0.99, "gap_is_direct": false, "least_direct_gap_eV": 1.02, "density_g_per_cm3": 7.56, "volume_Å3_per_atom": 21.69, "magnetic_order": "none", "formation_energy_with_spin_orbit_eV_per_atom": -0.186, "band_gap_with_spin_orbit_eV": 0.89, "least_direct_gap_with_spin_orbit_eV": 0.92, "dimensions_of_bonding": 3, "is_polar": false, "nearest_neighbours_Å": {"Ag–S": 2.42, "Tl–S": 3.1}, "neighbours": {"Tl": "4 S (2 at 3.10 and 2 at 3.38 Å), 7 Ag at 3.32 to 3.72 Å and 2 Tl at 3.79 Å [2 more S at 3.86 Å]", "Ag1": "2 S at 2.42 Å (179° apart), 4 Ag (2 at 2.95 and 2 at 2.99 Å) and 1 Tl at 3.66 Å [2 more Ag at 3.56 Å]", "Ag2": "4 S (3 at 2.55 to 2.65 and 1 at 3.13 Å), 2 Ag at 2.95 and 2.99 Å and 3 Tl (1 at 3.32, 1 at 3.33 and 1 at 3.72 Å) [2 more Ag at 3.52 to 3.56 Å]", "S": "5 Ag (4 at 2.42 to 2.65 and 1 at 3.13 Å) and 2 Tl at 3.10 and 3.38 Å"}, "lowest_mixture_of_other_formulas": [{"formula": "TlAg5S3", "space_group": "P6_3/mcm", "share_of_atoms": 0.5, "formation_energy_eV_per_atom": -0.2, "structure_is_from": "our own calculations"}, {"formula": "Tl2Ag4S3", "space_group": "Pmmn", "share_of_atoms": 0.5, "formation_energy_eV_per_atom": -0.256, "structure_is_by_analogy": true}], "energy_above_that_mixture_meV_per_atom": 17}, "measured": ["Measured at an unlisted temperature: a = 8.160 Å, b = 8.793 Å and c = 7.028 Å (Eriksson and Elfwing, Materials science forum, 1994; COD 1510039). The relaxed volume is 3.2% larger. In the measured cell, the relaxed fractional coordinates put every atom within 0.25 Å of its measured place. One Ag atom's 2 nearest S in the measured crystal lie at a mean of 2.47 Å, and in the relaxed one the same atoms lie at a mean of 2.42 Å. Either the calculation or the measurement may be at fault, since published coordinates are often much less sure than the cell.", "Measured on Ag3TlS2 (phase not stated): formation enthalpy -118 kJ/mol, or -0.2038 eV/atom (298 K, EMF).", "Measured on Ag3TlS2 (phase not stated): formation enthalpy -118 kJ/mol (298 K, EMF).", "Measured on Ag3TlS2 (phase not stated): formation enthalpy -128.4 kJ/mol, or -0.2218 eV/atom (298 K, EMF).", "Measured: volume 21.01 Å³/atom (diffraction)."], "notes_on_the_results": {"notes": ["Through its 4 S, Tl shares faces with 2 Ag, and corners with 4 Tl (Tl–S–Tl 147°) and 14 Ag. Through its 2 S, Ag1 shares corners with 4 Tl and 8 Ag (Ag–S–Ag 64 to 138°). Through its 4 S, Ag2 shares a face with 1 Tl, edges with 2 Ag, and corners with 5 Tl and 12 Ag (Ag–S–Ag 64 to 138°).", "Another structure of this formula, one built by analogy with a form of TlCu₃S₂, in space group C2/m, lies 16 meV per atom above the crystal.", "No moments survive from a start with parallel spins.", "The band gap is indirect, from a point near k = (0, 0, 0.3) to Γ. At their nearest, the two edges' k-points lie 0.27 Å⁻¹ apart. The least direct gap lies at Γ. Here k is in the reciprocal axes of the conventional cell."]}, "run_times": {"relaxation_and_ground_state": ["Our DFT code, r²SCAN single point, 2 runs (24 atoms, 24 k-points): 20 s and 31 s (spin-polarised) on 4 vCPUs (AMD EPYC).", "Our DFT code, r²SCAN single point (24 atoms, 72 k-points): 11 s on 16 vCPUs (AMD EPYC).", "Our DFT code, r²SCAN relaxation (24 atoms, 36 k-points, 7 steps): 29 s on 16 vCPUs (Intel Xeon).", "Our DFT code, r²SCAN single point with band energies, 2 runs (24 atoms, 54 k-points): 12 s (bands at 17 k-points) and 26 s (bands at 85 k-points) on 16 vCPUs (AMD EPYC).", "Our DFT code, r²SCAN+SOC single point with band energies (24 atoms, 24 k-points, bands at 14 k-points): 31 s on 16 vCPUs (AMD EPYC).", "Together these used 32 vCPU-minutes."]}}